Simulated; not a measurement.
{"formula": "Rb2CaHfTe4", "space_group": "P2/m", "property": "effective masses", "method": {"name": "r²SCAN+rVV10 without spin–orbit coupling or phonons, as the bare bands' conductivity masses, averaged over each edge's carriers at 300 K", "program": "The DFT code and BoltzTraP2 26.3.1", "known_error": "In our tests against HSE06 with spin–orbit coupling, r²SCAN's mean masses were 8% off for the electrons of 12 semiconductors and 13% off for the holes of nine, which were mostly too light."}, "notes": ["A carrier's mass is the harmonic mean over directions.", "The distance to the next band is the least at one k-point, among the states within 0.1 eV of the edge.", "Spin–orbit coupling on its heavy atoms can change the masses markedly.", "The remaining notes are on the crystal's structure and ground state.", "Without spin–orbit coupling, a narrow gap in r²SCAN+rVV10 of a compound of Sb, Te, Hg or Tl can be too wide as well as too narrow.", "With spin–orbit coupling a gap in r²SCAN+rVV10 is usually too narrow, so it needn't be nearer the real one than the gap without."], "structure": {"cell": {"a": 7.744, "b": 4.369, "c": 8.734, "beta": 106.26}, "sites": [["Rb", "1a", 0, 0, 0], ["Rb", "1e", 0.5, 0.5, 0], ["Ca", "1f", 0, 0.5, 0.5], ["Hf", "1g", 0.5, 0, 0.5], ["Te", "2m", 0.2568, 0, 0.6982], ["Te", "2n", 0.2879, 0.5, 0.3069]], "relaxed_in": "r²SCAN+rVV10", "starting_structure": "a calculated one from the Alexandria database"}, "values": {"electron_mass_mₑ": 0.49, "electron_masses_by_direction_mₑ": {"along b": 0.19, "along [101]": 1.5, "at 7° from [10−1]": 26}, "electron_density_of_states_mass_mₑ": 1.3, "effective_density_of_conduction_states_at_300_K_per_cm3": 3.9e+19, "conduction_bottom_at": "Γ", "distance_to_the_next_conduction_band_eV": 0.99, "hole_mass_mₑ": 0.41, "hole_masses_by_direction_mₑ": {"along b": 0.18, "along a": 0.7, "normal to the ab plane": 2.4}, "hole_density_of_states_mass_mₑ": 0.6, "effective_density_of_valence_states_at_300_K_per_cm3": 1.2e+19, "valence_top_at": "Γ", "distance_to_the_next_valence_band_eV": 0.17}, "ground_state": {"method": "r²SCAN+rVV10", "program": "dft", "energy_above_hull_meV_per_atom": 19, "magnetic_order": "none"}, "run_times": {"this_property": ["r²SCAN+rVV10 single point with band energies, 6 runs (8 atoms, 80 k-points): from 11 s (bands at 63 k-points) to 22 s (bands at 320 k-points) on 16 vCPUs (Intel Xeon), summing to 1.8 min.", "BoltzTraP2, band interpolation and Boltzmann transport (8 atoms, 3 bands, 617 irreducible k-points): 22 s on 4 vCPUs (AMD EPYC).", "Together these used 30 vCPU-minutes."]}}